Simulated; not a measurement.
{"formula": "Y6Ag5Ga", "space_group": "Cmmm", "property": "Bader charges", "method": {"name": "r²SCAN, with Bader's analysis of the density", "program": "our DFT code", "known_error": "In our tests on over 100 crystals, our DFT code's and VASP's mean charges of an element differed by 0.01 e in the median, and by about 0.3 e at most, in perchlorates, where our DFT code's match a calculation with all the electrons."}, "notes": ["Sites are numbered by element in the order of the structure's list, and are given only where an element's atoms differ by 0.05 e or more.", "A Bader charge is not an oxidation state: in a salt it's usually smaller, and in an alloy it also counts how the atoms share the space.", "Our own script averages the atoms' charges, and gives any maximum of the density on a bond between two like atoms of a non-metal or metalloid to those atoms.", "Electrons between the atoms, as in an electride, count as an atom's unless the density has a maximum there."], "values": {"mean_charges_e": {"Y": 1.59, "Ag": -1.57, "Ga": -1.69}, "charges_of_unlike_sites_e": {"Ag1": -1.53, "Ag2": -1.6, "Ag3": -1.55}, "mean_basin_volumes_Å3": {"Y": 17.2, "Ag": 30.2, "Ga": 30.5}}, "structure": {"cell": {"a": 5.099, "b": 15.333, "c": 7.274}, "sites": [["Y", "4k", 0, 0, 0.2517], ["Y", "8n", 0, 0.3343, 0.2504], ["Ag", "2b", 0.5, 0, 0], ["Ag", "4i", 0, 0.1679, 0], ["Ag", "4j", 0, 0.1667, 0.5], ["Ga", "2c", 0.5, 0, 0.5]], "relaxed_in": "r²SCAN", "starting_structure": "a calculated one from the Alexandria database"}, "ground_state": {"method": "r²SCAN", "program": "our DFT code", "energy_above_hull_meV_per_atom": 9, "magnetic_order": "none"}, "run_times": {"this_property": ["Our DFT code, r²SCAN single point with Bader charges (12 atoms, 320 k-points): 15 s on 16 vCPUs (AMD EPYC)."]}}